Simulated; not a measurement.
{"formula": "PrCrO3", "space_group": "Pnma", "property": "phonon spectrum", "method": {"name": "harmonic phonons by finite displacements in r²SCAN+U", "program": "Our DFT code for the forces and phonopy 4.13 for the interpolation, with our own scripts for the force constants and sums", "known_error": "In our tests of r²SCAN on magnetic insulators, mostly with a U, the highest optical frequency at Γ, without any longitudinal shift, was typically 1% from the measured one and at worst 35% (17 crystals), and the entropy, which lacks the spins' part, up to 22% too low (4)."}, "notes": ["The force constants are from frozen waves at 8 distinct wavevectors, on a superlattice that is at least 10 Å across.", "The LO–TO splitting is from Born charges and ε∞ found by perturbation theory in our DFT code with PBEsol+U, on the crystal as relaxed in PBEsol+U, with a U of 2.8 eV on Cr, so the longitudinal modes and the highest frequency are less sure than the rest.", "The sums over the modes are given whether or not the crystal survives to each temperature, and leave out anharmonicity, thermal expansion and the spins' part.", "The sums also lack the part of the 4f electrons that are held in the core.", "An instability between the calculated wavevectors could be missed, as could a weak one to a uniform strain.", "The Debye temperature is that of a Debye spectrum with the same mean frequency, and can lie far from the usual one, which rests on the sound waves.", "The dispersion's lines are in the reciprocal axes of the conventional cell, and run from Γ up to the wave that doubles the primitive cell. A point with * is interpolated, which is least sure for the lowest branches, and can make a real mode imaginary. At ζ = 0 the longitudinal modes have their shift for that direction.", "Wavevectors q are in the reciprocal axes of the conventional cell.", "Our tests of these vibrations against measurement had no crystal with a partly filled 4f shell in the core.", "The remaining notes are on the crystal's structure and ground state.", "Pr is calculated as trivalent, with its 4f electrons held in the core, so their moment and levels are left out. Its PAW file is pslibrary's, regenerated with an added f projector that was set by agreement with VASP.", "Pr's filled 4f level can really lie above the anions' bands, and narrow the gap greatly.", "In our tests on oxides, the gap in r²SCAN with a U missed measured ones by 0.5 eV on average, and was about as often too wide as too narrow.", "r²SCAN+U can choose the wrong magnetic order, or give one to a crystal that really has none."], "values": {"has_imaginary_modes": false, "highest_frequency_cm-1": 727, "optical_frequencies_at_gamma_cm-1": [91, 94, 109, 133, 135, 145, 147, 152, 168, 183, 184, 185, 185, 198, 204, 211, 216, 262, 276, 286, 290, 310, 312, 323, 326, 334, 345, 358, 367, 371, 372, 373, 373, 378, 403, 403, 412, 427, 429, 441, 447, 452, 454, 502, 534, 541, 542, 546, 553, 555, 567, 578, 578, 580, 675, 709, 727], "frequencies_at_zone_boundary_cm-1": {"q = (0, 1/2, 0)": [71, 71, 74, 74, 122, 122, 124, 124, 144, 144, 145, 145, 175, 175, 189, 189, 212, 212, 242, 242, 249, 249, 293, 293, 315, 315, 330, 330, 333, 333, 354, 354, 367, 367, 382, 382, 388, 388, 414, 414, 432, 432, 452, 452, 480, 480, 505, 505, 543, 543, 560, 560, 569, 569, 579, 579, 689, 689, 721, 721], "q = (1/2, 0, 1/2)": [77, 77, 90, 90, 109, 109, 125, 125, 125, 125, 149, 149, 201, 201, 210, 210, 236, 236, 262, 262, 282, 282, 286, 286, 291, 291, 307, 307, 321, 321, 361, 361, 373, 373, 382, 382, 385, 385, 408, 408, 438, 438, 439, 439, 504, 504, 535, 535, 540, 540, 551, 551, 556, 556, 579, 579, 678, 678, 707, 707], "q = (1/2, 1/2, 1/2)": [87, 87, 87, 87, 110, 110, 110, 110, 139, 139, 139, 139, 226, 226, 226, 226, 247, 247, 247, 247, 262, 262, 262, 262, 308, 308, 308, 308, 337, 337, 337, 337, 381, 381, 381, 381, 401, 401, 401, 401, 432, 432, 432, 432, 521, 521, 521, 521, 547, 547, 547, 547, 574, 574, 574, 574, 698, 698, 698, 698], "q = (0, 0, 1/2)": [89, 89, 93, 93, 104, 104, 124, 124, 135, 135, 143, 143, 198, 198, 216, 216, 238, 238, 240, 240, 252, 252, 270, 270, 288, 288, 325, 325, 329, 329, 348, 348, 379, 379, 384, 384, 394, 394, 399, 399, 429, 429, 430, 430, 511, 511, 530, 530, 548, 548, 565, 565, 569, 569, 574, 574, 704, 704, 714, 714], "q = (1/2, 0, 0)": [91, 91, 93, 93, 111, 111, 120, 120, 135, 135, 139, 139, 197, 197, 228, 228, 230, 230, 242, 242, 253, 253, 302, 302, 303, 303, 323, 323, 328, 328, 364, 364, 366, 366, 375, 375, 384, 384, 426, 426, 426, 426, 442, 442, 485, 485, 512, 512, 548, 548, 569, 569, 573, 573, 576, 576, 701, 701, 711, 711], "q = (0, 1/2, 1/2)": [93, 93, 102, 102, 110, 110, 121, 121, 129, 129, 135, 135, 210, 210, 217, 217, 240, 240, 244, 244, 261, 261, 273, 273, 290, 290, 293, 293, 345, 345, 356, 356, 370, 370, 378, 378, 394, 394, 400, 400, 424, 424, 432, 432, 514, 514, 520, 520, 567, 567, 567, 567, 570, 570, 571, 571, 712, 712, 715, 715], "q = (1/2, 1/2, 0)": [93, 93, 93, 93, 110, 110, 110, 110, 138, 138, 138, 138, 221, 221, 221, 221, 235, 235, 235, 235, 282, 282, 282, 282, 306, 306, 306, 306, 345, 345, 345, 345, 371, 371, 371, 371, 403, 403, 403, 403, 435, 435, 435, 435, 497, 497, 497, 497, 568, 568, 568, 568, 573, 573, 573, 573, 712, 712, 712, 712]}, "dispersion_cm-1": {"(ζ, 0, 0)": {"ζ = 0": [0, 0, 0, 91, 94, 109, 133, 137, 145, 147, 152, 168, 183, 184, 185, 198, 204, 211, 216, 223, 262, 277, 286, 289, 311, 312, 323, 326, 334, 345, 358, 367, 371, 372, 373, 373, 403, 403, 412, 427, 429, 436, 441, 447, 452, 465, 502, 535, 541, 542, 553, 555, 567, 577, 578, 580, 675, 679, 709, 727], "ζ = 1/4*": [55, 59, 70, 97, 108, 113, 122, 131, 141, 141, 143, 154, 182, 203, 204, 210, 212, 224, 230, 241, 246, 258, 283, 305, 313, 314, 322, 329, 340, 345, 348, 352, 366, 367, 375, 379, 396, 396, 416, 426, 431, 436, 437, 451, 458, 473, 510, 526, 544, 551, 554, 558, 569, 577, 579, 580, 686, 686, 709, 726], "ζ = 1/2": [91, 91, 93, 93, 111, 111, 120, 120, 135, 135, 139, 139, 197, 197, 228, 228, 230, 230, 242, 242, 253, 253, 302, 302, 303, 303, 323, 323, 328, 328, 364, 364, 366, 366, 375, 375, 384, 384, 426, 426, 426, 426, 442, 442, 485, 485, 512, 512, 548, 548, 569, 569, 573, 573, 576, 576, 701, 701, 711, 711]}, "(0, ζ, 0)": {"ζ = 0": [0, 0, 0, 91, 94, 109, 133, 135, 145, 147, 152, 168, 184, 185, 185, 198, 204, 211, 216, 222, 262, 276, 286, 289, 310, 312, 323, 326, 334, 345, 367, 371, 371, 373, 373, 375, 378, 403, 403, 427, 429, 441, 447, 452, 454, 469, 502, 534, 541, 542, 546, 555, 567, 577, 578, 580, 675, 679, 709, 727], "ζ = 1/4*": [40, 40, 73, 88, 94, 108, 132, 134, 142, 144, 150, 162, 173, 186, 190, 195, 200, 217, 219, 231, 270, 272, 279, 288, 302, 319, 325, 326, 341, 342, 359, 361, 368, 369, 378, 380, 381, 397, 406, 423, 429, 437, 451, 453, 460, 482, 496, 525, 542, 545, 552, 557, 565, 577, 578, 580, 683, 684, 713, 726], "ζ = 1/2": [71, 71, 74, 74, 122, 122, 124, 124, 144, 144, 145, 145, 175, 175, 189, 189, 212, 212, 242, 242, 249, 249, 293, 293, 315, 315, 330, 330, 333, 333, 354, 354, 367, 367, 382, 382, 388, 388, 414, 414, 432, 432, 452, 452, 480, 480, 505, 505, 543, 543, 560, 560, 569, 569, 579, 579, 689, 689, 721, 721]}, "(0, 0, ζ)": {"ζ = 0": [0, 0, 0, 91, 94, 109, 133, 135, 145, 147, 152, 168, 183, 184, 185, 198, 204, 211, 216, 223, 262, 276, 286, 290, 310, 312, 323, 326, 344, 345, 358, 367, 371, 372, 373, 375, 378, 403, 405, 412, 429, 441, 447, 452, 454, 502, 505, 534, 541, 542, 546, 553, 555, 577, 578, 580, 675, 683, 709, 727], "ζ = 1/4*": [55, 58, 92, 95, 99, 100, 129, 130, 139, 142, 149, 151, 186, 192, 197, 210, 218, 219, 221, 237, 253, 268, 269, 282, 314, 315, 318, 322, 326, 352, 357, 362, 362, 375, 377, 379, 383, 396, 407, 413, 418, 434, 439, 440, 480, 516, 520, 529, 544, 548, 552, 553, 562, 576, 579, 579, 688, 691, 709, 727], "ζ = 1/2": [89, 89, 93, 93, 104, 104, 124, 124, 135, 135, 143, 143, 198, 198, 216, 216, 238, 238, 240, 240, 252, 252, 270, 270, 288, 288, 325, 325, 329, 329, 348, 348, 379, 379, 384, 384, 394, 394, 399, 399, 429, 429, 430, 430, 511, 511, 530, 530, 548, 548, 565, 565, 569, 569, 574, 574, 704, 704, 714, 714]}}, "density_of_states": {"bin_width_cm-1": 40, "percent_of_modes": [0, 2, 10, 9, 2, 9, 7, 8, 7, 11, 9, 2, 5, 7, 8, 0, 0, 6, 1]}, "mean_frequency_cm-1": 350, "mean_frequency_by_element_cm-1": {"Pr": 138, "Cr": 328, "O": 429}, "debye_temperature_of_the_mean_frequency_K": 672, "widest_gap_cm-1": 94, "branch_groups": [{"branches": 56, "range_cm-1": [0, 581], "kinetic_energy_percent": {"O": 58, "Pr": 21, "Cr": 21}}, {"branches": 4, "range_cm-1": [675, 727], "kinetic_energy_percent": {"O": 93}}], "zero_point_energy_meV_per_atom": 65.2, "vibrational_free_energy_meV_per_atom": {"50 K": 65, "100 K": 64, "200 K": 55, "298 K": 39, "600 K": -46, "1000 K": -215}, "vibrational_entropy_J_per_K_mol_atoms": {"50 K": 1.1, "100 K": 4.3, "200 K": 12.1, "298 K": 19.0, "600 K": 34.1, "1000 K": 46.3}, "isochoric_heat_capacity_J_per_K_mol_atoms": {"50 K": 2.6, "100 K": 7.4, "200 K": 15.2, "298 K": 19.3, "600 K": 23.2, "1000 K": 24.3}, "isochoric_specific_heat_at_298_K_J_per_g_K": 0.4, "mean_on_site_force_constant_N_per_m": {"Pr": 201, "Cr": 373, "O": 196}, "rms_displacement_along_one_axis_at_298_K_Å": {"Pr": 0.066, "Cr": 0.053, "O": 0.075}, "rms_displacement_along_one_axis_at_0_K_Å": {"Pr": 0.032, "Cr": 0.034, "O": 0.054}, "rms_displacement_by_axis_at_298_K_Å": {"Pr": {"a": 0.068, "b": 0.063, "c": 0.065}, "Cr": {"a": 0.053, "b": 0.052, "c": 0.052}, "O": {"a": 0.077, "b": 0.074, "c": 0.073}}}, "structure": {"cell": {"a": 5.507, "b": 7.748, "c": 5.474}, "sites": [["Pr", "4c", 0.0376, 0.25, 0.4914], ["Cr", "4a", 0, 0, 0], ["O", "4c", 0.4855, 0.25, 0.5748], ["O", "8d", 0.2165, 0.5403, 0.7163]], "relaxed_in": "r²SCAN+U (U = 1 eV on Cr)", "starting_structure": "a calculated one from the Materials Project"}, "ground_state": {"method": "r²SCAN+U", "program": "our DFT code", "energy_above_hull_meV_per_atom": 0, "magnetic_order_without_4f_moments": "antiferromagnetic"}, "notes_on_the_results": {"notes": ["The optical frequencies at Γ are without the shift of the longitudinal modes, which takes none above the highest.", "The zone's boundary is listed only where a wave doubles the cell. The softest mode there has 77% of its kinetic energy on Pr and 13% on O, and moves the atoms mostly along a. Pr moves furthest.", "The forces are those of its calculated antiferromagnetic order at 0 K."]}, "run_times": {"this_property": ["Our DFT code, r²SCAN+U single point, 81 runs (spin-polarised): from 13 s (20 atoms, 64 k-points) to 53 s (40 atoms, 32 k-points) on 16 vCPUs (AMD EPYC), summing to 52 min.", "Our DFT code, PBEsol+U single point (20 atoms, 36 k-points, spin-polarised): 19 s on 4 vCPUs (AMD EPYC).", "Our DFT code, PBEsol+U single point (20 atoms, 200 k-points, spin-polarised): 27 s on 16 vCPUs (AMD EPYC).", "Our DFT code, PBEsol+U relaxation (20 atoms, 36 k-points, spin-polarised, 6 steps): 36 s on 16 vCPUs (AMD EPYC).", "Our DFT code, PBEsol+U single point with band energies, 2 runs (20 atoms, 200 k-points, spin-polarised): 30 s (bands at 26 k-points) and 39 s (bands at 92 k-points) on 16 vCPUs (AMD EPYC).", "Our DFT code, PBEsol+U DFPT permittivity and Born charges with their ground state (20 atoms, 72 k-points, 288-point k-mesh for the field's response in a reduced basis, spin-polarised): 4.5 min on 16 vCPUs (AMD EPYC).", "phonopy, phonon spectrum and thermal properties from given force constants (20 atoms): 3 s on 4 vCPUs (AMD EPYC).", "phonopy, phonon density of states from given force constants (20 atoms): 2 s on 4 vCPUs (AMD EPYC).", "phonopy, phonon dispersion from given force constants (20 atoms): 1 s on 4 vCPUs (AMD EPYC).", "Together these used 16 vCPU-hours."]}}